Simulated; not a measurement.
{"formula": "C13H17BrClNO2", "space_group": "P2_1", "property": "spin–orbit splittings at the band edges", "method": {"name": "r²SCAN with spin–orbit coupling", "program": "dft", "known_error": "In our tests on 11 semiconductors with no atom heavier than tellurium, r²SCAN's split-off energies were typically 5% under the measured ones (in Carrier and Wei, arXiv:cond-mat/0403409), while its gaps are usually too narrow, and its spin splittings have had only one test against measurement (Sakano et al., arXiv:1205.3005)."}, "notes": ["The bands, and so the gap, were made self-consistent with spin–orbit coupling, with no atom moved.", "Coordinates of k are in the reciprocal axes of the conventional cell.", "The remaining notes are on the crystal's structure and ground state.", "In a crystal of molecules, the gap in r²SCAN+rVV10 was typically 35 to 45% narrower than by G₀W₀ in our tests."], "structure": {"cell": {"a": 8.766, "b": 4.691, "c": 16.423, "beta": 89.34}, "sites": [["C", "2a", 0.0339, -0.0023, 0.2149], ["C", "2a", 0.04, 0.4307, 0.866], ["C", "2a", 0.0807, 0.7364, 0.6543], ["C", "2a", 0.1037, 0.5946, 0.7363], ["C", "2a", 0.1462, 0.6934, 0.5077], ["C", "2a", 0.1653, 0.6591, 0.8723], ["C", "2a", 0.196, 0.6262, 0.5908], ["C", "2a", 0.322, 0.5625, 0.9013], ["C", "2a", 0.3895, 0.2122, 0.3878], ["C", "2a", 0.4126, 0.3598, 0.8467], ["C", "2a", 0.4383, 0.3822, 0.6951], ["C", "2a", 0.4576, 0.5, 0.7681], ["C", "2a", 0.4655, 0.5387, 0.6162], ["H", "2a", 0.0342, 0.1924, 0.367], ["H", "2a", 0.0394, 0.9328, 0.0826], ["H", "2a", 0.0892, 0.2177, 0.8607], ["H", "2a", 0.0914, 0.9673, 0.6596], ["H", "2a", 0.0946, 0.8203, 0.2422], ["H", "2a", 0.1273, 0.8323, 0.9124], ["H", "2a", 0.1711, 0.3988, 0.727], ["H", "2a", 0.1996, 0.3923, 0.5942], ["H", "2a", 0.2916, 0.0742, 0.3781], ["H", "2a", 0.3484, 0.1648, 0.8346], ["H", "2a", 0.3911, 0.7496, 0.915], ["H", "2a", 0.3775, 0.3124, 0.4474], ["H", "2a", 0.3893, 0.3795, 0.3417], ["H", "2a", 0.3905, 0.1686, 0.6909], ["H", "2a", 0.4647, 0.3849, 0.5659], ["H", "2a", 0.5151, 0.2993, 0.8803], ["H", "2a", 0.5051, 0.7133, 0.7728], ["O", "2a", 0.1831, 0.7769, 0.7914], ["O", "2a", 0.3428, 0.7446, 0.6023], ["N", "2a", 0.1081, 0.7434, 0.4422], ["Br", "2a", 0.289, 0.3891, 0.0102], ["Cl", "2a", 0.1715, 0.2839, 0.2038]], "relaxed_in": "r²SCAN+rVV10", "starting_structure": "a measured one from the Crystallography Open Database"}, "values": {"r²SCAN_gap_without_the_coupling_eV": 4.52, "r²SCAN_gap_with_the_coupling_eV": 4.52, "valence_top_at": "near k = (0, 0.29, 0.5)", "conduction_bottom_at": "zone-boundary point k = (0.5, 0, 0)", "valence_spin_splitting_meV": 6, "conduction_spin_splitting_meV": 0, "conduction_spin_splitting_coefficient_α_eV_Å": "under 0.05"}, "ground_state": {"method": "r²SCAN+rVV10", "program": "dft", "energy_above_hull_meV_per_atom": 264, "magnetic_order": "none"}, "notes_on_the_results": {"notes": ["Without the coupling, neither edge is a threefold level that lies clear of the other bands, so no split-off energy is given.", "Spins at the valence edge: the band's two branches lie 6.2 meV apart. The edge is a valley away from the k-points at which time reversal makes them meet, so it has no linear coefficient. Of such points the band comes nearest to the edge at Γ, 13 meV lower, near which its branches part by 2αk, with α of 0.05 eV Å roughly along [0 0 1] and next to nothing across it.", "Spins at the conduction edge: the band's two branches lie within 1 meV of each other. Near the zone-boundary point k = (0.5, 0, 0) they have no splitting that is linear in k, or one with a coefficient under 0.05 eV Å. The fit gives about 0.028, which is too small to be resolved here.", "The remaining notes are on the crystal's structure and ground state.", "Its volume ends 5% smaller than in the measured structure from which it began. The calculation leaves out thermal and zero-point expansion."]}, "run_times": {"this_property": ["r²SCAN single point, 2 runs (70 atoms): 11 s (16 k-points) and 27 s (70 k-points) on 16 vCPUs (AMD EPYC).", "r²SCAN single point with band energies, 2 runs (70 atoms, 16 k-points): 27 s (bands at 25 k-points) and 39 s (bands at 54 k-points) on 16 vCPUs (AMD EPYC).", "r²SCAN+SOC single point with band energies (70 atoms, 16 k-points, with a search for the band edges over many further k-points): 2.2 min on 16 vCPUs (AMD EPYC).", "Together these used 63 vCPU-minutes."]}}